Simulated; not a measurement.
{"film": "amorphous In–Ga oxide (In:Ga = 1:1)", "defect": "an oxygen vacancy", "method": "Plane-wave PAW DFT in VASP 6.6.1, with the potentials In_d, Ga_d_GW, Zn, O and H, at 450 eV, in a periodic amorphous cell of about 72 metal atoms, made self-consistent at the one k-point (¼, ¼, ¼). Each run begins with a rough one in PBEsol, which in a charged cell gives a BRMIX warning, as it starts from neutral atoms. Every run is a single point at a structure that r²SCAN relaxed in our DFT code, in a cell that a learned potential had quenched. A defect's structure is a minimum from a search about one site. It needn't be the lowest there, nor its charge the stable one. The cell has one defect for about 100 O, and a uniform background cancels any charge. Its O are matched to the perfect film's by the least movement, which also names any vacant site, and a distance from the defect is from the nearest of that site and its H. r²SCAN and LAK are meta-GGAs, and HSE06 is a screened hybrid. A hyperfine coupling, as ESR or ENDOR sees it, is between the cell's one unpaired electron and a nucleus, with the atoms at rest, scalar relativity and no spin–orbit coupling. It has an isotropic (Fermi contact) part and a dipolar one, and its principal values include both. The core's polarisation is included for O, and left out for the metals. The nuclear g-factors are 5.586 for ¹H, −0.758 for ¹⁷O, 1.231 for ¹¹⁵In, 1.344 for ⁶⁹Ga and 0.350 for ⁶⁷Zn, from PySCF's table. An atom's spin is that within its own sphere, so the atoms' spins add up to less than one, and H's small sphere holds only about 37% of a neutral H atom's. The spread is the share of the atoms over which the spin lies, by the participation ratio of their spins' sizes. The pattern's standard deviation is that in field of all the ESR lines together, resolved splittings included, from the couplings of all the cell's In, Ga and H, taken as those isotopes, over all directions, at a g of 2 and in a much greater field. It isn't one line's width, and where one nucleus gives most of it, ESR may see separate lines. In, Ga and Zn count as bonded to O within 2.65, 2.35 and 2.5 Å, and to H within 2.45, 2.2 and 2.25, and H to O within 1.3.", "film's_making": "The film is modelled by 8 cubic, periodic and stoichiometric cells of 180 atoms, with no surface and no hydrogen of their own. A learned potential cooled each from a melt, at 10 K/ps from 1,900 to 700 K, at no pressure. r²SCAN relaxed the cells to zero pressure, though a cube keeps a shear stress of about 1 GPa, and aged them: it put a vacancy (neutral, and +2) or a proton at each O, or a hydride beside each metal atom, relaxed, undid that and relaxed again, and kept any form that was over 0.04 eV lower with no O–O or metal–metal bond. A wider search can still find lower ones. A sputtered or ALD film isn't made so, and its structure may differ.", "known_errors": "Such a form is almost never the stable one, and many sites have none. Of about 2,100, 99% lay over the mean of the two neighbouring charges in HSE06, and a neutral H atom by 1.7 to 3.2 eV. In eight small radicals in r²SCAN, each element's largest principal values were on average within 3% of those of PySCF with all electrons. In another, whose spin lies in a p orbital of O, r²SCAN's isotropic part there was 50% too large, and HSE06's 4%. At a Zn with spin in its d shell, the core's term that is left out can exceed the isotropic coupling. In six defects' cells in r²SCAN, four k-points moved the largest isotropic coupling by at most 3%, though in three the gap closed, so a larger cell, which wasn't tried, might not hold the electron so. LAK's and HSE06's values are at r²SCAN's structure, and would differ at their own. No second code has repeated a film.", "lab_check": "Against the largest principal values at ten nuclei, of interstitial Zn in ZnSe, H in CaF₂, muonium in MgO and the radicals ZnH, GaO and InO, HSE06's median miss was 5%, with eight within 30%, which passes our bars of 15% and three quarters. r²SCAN's was 5%, and LAK's 6%. But the only Ga and In among them, in GaO and InO, were 46 and 68% too small in HSE06, 30 and 44% in r²SCAN, and 10 and 12% in LAK. We found no measured coupling of a vacancy, or in a film.", "series": "Hyperfine couplings: oxygen vacancies in amorphous In–Ga oxide (In:Ga = 1:1)", "cell": {"name": "cell 2, site 133", "atoms_with_no_defect": "In36 Ga36 O108", "side_Å": 13.21, "film's_density_g/cm³": 6.02}, "charge": "+1", "metals_about_the_vacant_site_in_the_perfect_film": "InGa2", "atoms_within_4_Å_of_the_defect_or_described_below,_by_their_numbers_in_this_cell,_xyz_in_Å": "the vacant site: 0.00 0.00 0.00; Ga 50: -0.21 -1.88 -0.27; Ga 61: 0.29 0.73 -1.79; O 147: -0.37 1.29 1.79; O 93: 1.95 -0.01 -1.35; In 10: -2.15 0.12 1.20; O 120: -1.16 -1.91 1.34; O 136: -1.46 1.39 -1.96; O 85: 1.54 -2.46 -0.05; In 12: 1.67 0.98 2.22; O 141: 0.83 2.57 -1.45; Ga 55: 2.90 -1.24 -0.21; O 134: -3.32 0.14 -0.51; O 100: -0.21 -2.78 -1.91; O 168: 3.15 -0.22 1.39; O 156: 0.38 0.05 -3.53; O 99: -1.93 -0.13 3.30; O 91: 1.86 3.04 1.42; Ga 60: 2.20 3.23 -0.36; Ga 54: -0.76 1.27 3.65; O 178: 0.71 -0.15 3.92; In 32: -2.84 -3.36 1.83; In 35: 3.57 0.90 -2.44", "about_this_form": ["In r²SCAN this form's highest filled level lies over the conduction edge or within 0.6 eV of it, so in a larger cell the band may take its electrons.", "The perfect film here is a lower form of the cell, to which the search for this defect led."], "electrons": "one more than O²⁻, OH⁻, H⁻ and H₂ need", "spin's_spread": {"r²SCAN": 0.049, "LAK": 0.048, "HSE06": 0.043}, "atom_with_the_most_spin_in_its_sphere": {"r²SCAN": "Ga 50", "LAK": "Ga 50", "HSE06": "Ga 50"}, "nuclei,_which_are_any_H_and_the_atoms_with_the_most_spin_or_contact_density": [{"nucleus": "⁶⁹Ga of atom 50", "neighbours": "O at 1.86, 1.87 and 1.87 Å; nearest metal Ga at 2.80 Å", "from_the_defect_Å": 1.91, "in_the_perfect_film": "O at 1.81, 1.87, 1.90 and 1.91 Å; nearest metal Ga at 2.80 Å", "moved_from_there_Å": 0.28, "spin_in_s,_p_and_d": {"r²SCAN": "0.069 0.082 0.015", "LAK": "0.070 0.082 0.014", "HSE06": "0.072 0.085 0.017"}, "isotropic_coupling_MHz": {"r²SCAN": 1320, "LAK": 1359, "HSE06": 1367}, "principal_values_MHz": {"r²SCAN": [1260, 1268, 1431], "LAK": [1294, 1301, 1480], "HSE06": [1305, 1312, 1484]}}, {"nucleus": "¹⁷O of atom 100", "neighbours_(and_how_many_O_each_metal_has)": "Ga at 1.87 Å (3 O), Ga at 1.94 Å (5 O), In at 2.27 Å (5 O)", "from_the_defect_Å": 3.38, "in_the_perfect_film": "Ga at 1.90 Å (4 O), Ga at 1.94 Å (5 O), In at 2.29 Å (6 O)", "moved_from_there_Å": 0.22, "spin_in_s,_p_and_d": {"r²SCAN": "0.004 0.059 0.000", "LAK": "0.005 0.062 0.000", "HSE06": "0.005 0.057 0.000"}, "isotropic_coupling_MHz": {"r²SCAN": -37.3, "LAK": -40.3, "HSE06": -37.1}, "principal_values_MHz": {"r²SCAN": [-25.4, -25.8, -60.7], "LAK": [-28.6, -29.1, -63.3], "HSE06": [-25.2, -25.7, -60.5]}}, {"nucleus": "¹⁷O of atom 120", "neighbours_(and_how_many_O_each_metal_has)": "Ga at 1.87 Å (3 O), In at 2.26 Å (6 O), In at 2.27 Å (6 O), In at 2.39 Å (6 O)", "from_the_defect_Å": 2.6, "in_the_perfect_film": "Ga at 1.81 Å (4 O), In at 2.11 Å (6 O), In at 2.16 Å (6 O)", "moved_from_there_Å": 0.45, "spin_in_s,_p_and_d": {"r²SCAN": "0.009 0.053 0.000", "LAK": "0.009 0.057 0.000", "HSE06": "0.010 0.053 0.000"}, "isotropic_coupling_MHz": {"r²SCAN": -83, "LAK": -82, "HSE06": -85}, "principal_values_MHz": {"r²SCAN": [-72, -72, -104], "LAK": [-71, -72, -103], "HSE06": [-74, -74, -107]}}, {"nucleus": "⁶⁹Ga of atom 61", "neighbours": "O at 1.86, 1.87, 1.88 and 1.94 Å; nearest metal Ga at 2.81 Å", "from_the_defect_Å": 1.96, "in_the_perfect_film": "O at 1.87, 1.92, 1.93, 1.95 and 2.00 Å; nearest metal Ga at 2.87 Å", "moved_from_there_Å": 0.23, "spin_in_s,_p_and_d": {"r²SCAN": "0.013 0.026 0.013", "LAK": "0.011 0.024 0.013", "HSE06": "0.013 0.028 0.014"}, "isotropic_coupling_MHz": {"r²SCAN": 233, "LAK": 214, "HSE06": 233}, "principal_values_MHz": {"r²SCAN": [210, 215, 274], "LAK": [189, 193, 260], "HSE06": [209, 214, 276]}}, {"nucleus": "¹¹⁵In of atom 32", "neighbours": "O at 2.11, 2.12, 2.16, 2.18, 2.27 and 2.54 Å; nearest metal In at 3.21 Å", "from_the_defect_Å": 4.76, "in_the_perfect_film": "O at 2.11, 2.12, 2.13, 2.16, 2.22 and 2.49 Å; nearest metal In at 3.22 Å", "moved_from_there_Å": 0.06, "spin_in_s,_p_and_d": {"r²SCAN": "0.005 0.003 0.001", "LAK": "0.005 0.003 0.001", "HSE06": "0.005 0.003 0.001"}, "isotropic_coupling_MHz": {"r²SCAN": 168, "LAK": 134, "HSE06": 144}, "principal_values_MHz": {"r²SCAN": [163, 164, 177], "LAK": [129, 130, 143], "HSE06": [140, 140, 153]}}, {"nucleus": "¹¹⁵In of atom 35", "neighbours": "O at 2.11, 2.12, 2.14, 2.15 and 2.28 Å; nearest metal Ga at 3.15 Å", "from_the_defect_Å": 4.41, "in_the_perfect_film": "O at 2.09, 2.10, 2.11, 2.14 and 2.25 Å; nearest metal Ga at 3.16 Å", "moved_from_there_Å": 0.21, "spin_in_s,_p_and_d": {"r²SCAN": "0.005 0.002 0.001", "LAK": "0.004 0.002 0.001", "HSE06": "0.005 0.002 0.001"}, "isotropic_coupling_MHz": {"r²SCAN": 149, "LAK": 123, "HSE06": 125}, "principal_values_MHz": {"r²SCAN": [145, 146, 154], "LAK": [119, 120, 129], "HSE06": [122, 123, 132]}}], "ESR_pattern's_standard_deviation_mT": {"whole": {"r²SCAN": 59.8, "LAK": 58.8, "HSE06": 59.9}, "without_the_nucleus_that_adds_most": {"r²SCAN": 28.2, "LAK": 22.4, "HSE06": 24.4}}, "run_times": ["r²SCAN single point with spin, and hyperfine couplings, in VASP (179 atoms): 1,715 s on 16 vCPUs (Intel Xeon).", "LAK single point with spin, and hyperfine couplings, in VASP (179 atoms): 4,283 s on 16 vCPUs (AMD EPYC).", "HSE06 single point with spin, and hyperfine couplings, in VASP (179 atoms): 4,632 s on 32 vCPUs (AMD EPYC)."]}